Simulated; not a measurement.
{"formula": "Pd15GaBi4", "space_group": "P4/mmm", "property": "orbital make-up of the electronic states", "method": {"name": "r²SCAN, with Löwdin's projections of the states", "program": "our DFT code", "known_error": "In our tests on 61 crystals, our DFT code and VASP agreed within 0.05 eV on a centre and 1 point on a share nine times in ten, but another choice of orbitals often changes a share by 10 to 60% of itself, and typically moves a centre by 0.1 eV, or by 0.3 for an early metal's d and 0.7 for a metal's p."}, "notes": ["Our DFT code projects the states on free atoms' orbitals, made orthogonal by Löwdin's method, and our own script averages over energy, so counts and shares are approximate.", "A shell's centre is the mean energy of the middle 80% of its filled states, over all its element's atoms, and its marks are the means around their 10% and 90% points. Its count includes its share of the bonds, so a formally empty shell has one too.", "Energies are from the Fermi level, and states are counted down to −12 eV, or −17 for Ga 4s, Ga 4p, Bi 6s and Bi 6p. A shell may have gaps between its marks, so its centre is a mean and needn't be a level. Weight in a distant band can pull a mark far out, and the centre too.", "Densities of states are of both spins, and are converged to about 5%, except beside narrow peaks and in dips. Those at the Fermi level are averaged over about 0.1 eV, so beside a steep edge they take in its tail.", "The rest of the states lies in shells that aren't named, such as most elements' outer s, or in no orbital, as between the atoms. Most metals' empty p shells aren't projected on, so their neighbours' counts and shares take in part of that weight.", "These states are calculated without spin–orbit coupling, which would split Bi 6p."], "structure": {"cell": {"a": 4.079, "c": 20.103}, "sites": [["Pd", "1a", 0, 0, 0], ["Pd", "2e", 0, 0.5, 0.5], ["Pd", "2g", 0, 0, 0.1949], ["Pd", "2g", 0, 0, 0.3978], ["Pd", "4i", 0, 0.5, 0.0898], ["Pd", "4i", 0, 0.5, 0.2955], ["Ga", "1c", 0.5, 0.5, 0], ["Bi", "2h", 0.5, 0.5, 0.1899], ["Bi", "2h", 0.5, 0.5, 0.3969]], "relaxed_in": "r²SCAN", "starting_structure": "a calculated one from the Alexandria database"}, "values": {"filled_shells": {"Pd 4d": {"electrons_per_atom": 9.3, "centre_eV": -2.95, "lower_mark_eV": -4.8, "upper_mark_eV": -1.3}, "Ga 4s": {"electrons_per_atom": 1.3, "centre_eV": -6.65, "lower_mark_eV": -8.4, "upper_mark_eV": -1.1}, "Ga 4p": {"electrons_per_atom": 1.9, "centre_eV": -4.12, "lower_mark_eV": -5.9, "upper_mark_eV": -1.7}, "Bi 6s": {"electrons_per_atom": 1.7, "centre_eV": -11.53, "lower_mark_eV": -12.8, "upper_mark_eV": -2.8}, "Bi 6p": {"electrons_per_atom": 2.9, "centre_eV": -4.78, "lower_mark_eV": -6.3, "upper_mark_eV": -1.4}}, "states_at_the_fermi_level_per_eV_per_atom": 0.61, "mean_states_per_eV_per_atom_in_ranges_from_the_fermi_level": {"−1.5 to 0 eV": 0.69, "−0.3 to 0 eV": 0.34, "0 to 0.3 eV": 0.73, "0 to 1.5 eV": 0.45}, "shares_at_the_fermi_level_percent": {"Pd 4d": 57, "Bi 6p": 29, "Bi 6s": 2, "Ga 4p": 1, "the rest": 11}, "states_at_the_fermi_level_per_eV_per_atom_of_its_element": {"Pd 4d": 0.46, "Ga 4s": 0.047, "Ga 4p": 0.18, "Bi 6s": 0.054, "Bi 6p": 0.87}}, "ground_state": {"method": "r²SCAN", "program": "our DFT code", "energy_above_hull_meV_per_atom": 20, "magnetic_order": "none"}, "notes_on_the_results": {"notes": ["Within 1.5 eV of the Fermi level the density of states, per eV and atom and averaged over about 0.1 eV, is highest (1.39) at the lower end of that range. Within 1.5 eV of the Fermi level it is lowest (0.24) at −0.30 eV."]}, "run_times": {"this_property": ["Our DFT code, r²SCAN single point with density of states (20 atoms, 243 k-points, 1,024-point k-mesh for the density of states): 88 s on 16 vCPUs (Intel Xeon)."]}}